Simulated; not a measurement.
{"formula": "BaCuTeO6", "space_group": "P312", "property": "band gap and magnetic moments under pressure", "method": {"name": "r²SCAN, from cells of slightly less and more volume with the shape and atoms relaxed, at 0 K", "program": "dft", "known_error": "In our tests of r²SCAN on nine mostly stiff crystals without moments, the gap's dE/d ln V was on average 1.0 eV from the measured one and its dE/dP 7 meV per GPa, though a soft crystal's error per GPa can be many times that, and those tests say nothing of a magnet's slopes."}, "notes": ["The slopes leave out spin–orbit coupling, which can change them.", "The remaining notes are on the crystal's structure and ground state.", "r²SCAN can choose the wrong magnetic order, or give one to a crystal that really has none."], "caution": "Some of these results are doubtful; see the notes after them.", "values": {"gap_slope_with_pressure_meV_per_GPa": -4.4, "gap_slope_with_log_volume_eV": 0.4, "least_direct_gap_slope_with_log_volume_eV": -0.03, "log_moment_slope_with_log_volume": 0.4, "hydrostatic_bulk_modulus_GPa": 90.8}, "structure": {"cell": {"a": 5.13, "c": 5.817}, "sites": [["Ba", "1a", 0, 0, 0], ["Cu", "1d", "1/3", "2/3", 0.5], ["Te", "1f", "2/3", "1/3", 0.5], ["O", "6l", 0.386, 0.0019, 0.688]], "relaxed_in": "r²SCAN", "starting_structure": "a calculated one from the Alexandria database"}, "ground_state": {"method": "r²SCAN", "program": "dft", "energy_above_hull_meV_per_atom": 67, "band_gap_eV": 0.46, "band_gap_with_spin_orbit_eV": 0.45, "magnetic_order": "antiferromagnetic"}, "notes_on_the_results": {"notes": ["With 2% less and more volume (steps of 0.02 in ln V), and the shape and atoms relaxed, in the same magnetic order, the pressure changes by +1.90 and −1.73 GPa, which is a bulk modulus of 90.8 GPa. Each 1% of volume changes a by 0.24% and c by 0.52%.", "The r²SCAN gap changes by −8 meV when squeezed and by +8 meV when stretched, so dE/d ln V is 0.40 eV and dE/dP is −4.4 meV per GPa.", "The least direct gap changes by 0 meV when squeezed and by −1 meV when stretched, so its dE/d ln V is −0.03 eV and its dE/dP is 0.3 meV per GPa.", "The integral of the spin density's size, which is 0.13 μB per atom, changes by −0.77% when squeezed and by +0.84% when stretched, so d ln m/d ln V is 0.40.", "A slope of under 1 eV in the volume is within the method's error, so even its sign is unsure.", "The remaining notes are on the crystal's structure and ground state.", "A distortion to a lower symmetry strains the crystal by up to 2.1% and shifts atoms by up to 0.09 Å, which is averaged out in the structure that is given.", "Without a U, the gap in r²SCAN of a compound with moments on an open d shell can be several times too narrow."]}, "run_times": {"this_property": ["r²SCAN relaxation in a fixed cell, 9 runs (18 atoms, 150 k-points, spin-polarised): from 52 s (3 steps) to 99 s (6 steps) on 16 vCPUs (AMD EPYC), summing to 12 min.", "r²SCAN single point with band energies, 3 runs (18 atoms, 150 k-points, bands at 61 k-points, spin-polarised): 59 to 64 s each on 16 vCPUs (AMD EPYC), summing to 3.1 min.", "Together these used 4.1 vCPU-hours."]}}